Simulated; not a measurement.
{"formula": "CaWO4", "space_group": "I4_1/a", "property": "sound speeds, the Debye temperature, and rough estimates of the thermal conductivity", "method": {"name": "Christoffel's equation for sound, starting from the crystal as relaxed in optB86b-vdW", "program": "VASP 6.6.1", "run_in": "optB86b-vdW", "by_quantity": ["Debye temperature, longitudinal speed of sound, transverse speed of sound: optB86b-vdW, from the elastic constants"], "in_general": "The elastic constants, from strained cells in the ground state's own method, give the speeds and the Debye temperature. Cahill's model gives the conductivity of a glass, and Slack's formula a rough one for the crystal, with no scattering calculated and the anharmonicity guessed from Poisson's ratio. In our test on 51 measured crystals, with r²SCAN's elastic constants, Slack's was typically off by a factor of 2.6, either way. The ground state's own program gives the stresses. Our own scripts fit the elastic constants to them, and apply the published formulas."}, "values": {"longitudinal_sound_speed_of_a_polycrystal_in_km/s": 4.6, "shear_sound_speed_of_a_polycrystal_in_km/s": 2.42, "Debye_mean_of_the_sound_speeds_in_km/s": 2.67, "highest_sound_speed_in_any_direction_in_km/s": 5.21, "lowest_sound_speed_in_any_direction_in_km/s": 1.8, "acoustic_impedance_of_a_polycrystal_in_MRayl": 28.3, "Debye_temperature_from_the_elastic_constants_in_K": 339, "least_lattice_thermal_conductivity_at_300_K_by_Cahill's_model_in_W/(m_K)": 0.87, "lattice_thermal_conductivity_at_300_K_by_Slack's_formula_in_W/(m_K)": 2.6}, "structure": {"origin_choice": 2, "cell": {"a": 5.241, "c": 11.344}, "sites": [["Ca", "4a", 0, 0.25, 0.125], ["W", "4b", 0, 0.25, 0.625], ["O", "16f", 0.1548, 0.0071, 0.7115]], "relaxed_in": "optB86b-vdW", "starting_structure": "a measured one from the Crystallography Open Database"}, "notes_on_the_results": {"notes": ["Sound, from the elastic constants by VASP's optB86b-vdW: in a polycrystal 4.60 km/s lengthwise and 2.42 in shear, from a bulk modulus of 82.3 GPa, a shear modulus of 35.8 GPa and a density of 6.14 g/cm³. Its acoustic impedance is 28.3 MRayl.", "The three waves' speeds in km/s are 4.97, 2.39 and 2.29 along a; 4.60, 2.29 and 2.29 along c. Over all directions they range from 1.80 to 5.21.", "Debye temperature: 339 K, from a mean speed of 2.67 km/s, which is over the single crystal's directions and weights the slowest waves most.", "Cahill's model gives 0.87 W/(m K) at 300 K for the conductivity that its lattice would have as a glass, which is roughly the least that it could have.", "Slack's formula gives 2.6 W/(m K) at 300 K, for 12 atoms in the primitive cell and a Grüneisen parameter of 1.84, which is only guessed from Poisson's ratio, 0.31. No scattering of phonons was calculated."]}, "run_times": {"this_calculation": ["The learned potential PET-OMat, finite-difference Hessian to precondition DFT's relaxation, 5 runs (12 atoms): 11 to 16 s each on 4 vCPUs (AMD EPYC), summing to 69 s.", "VASP, optB86b-vdW relaxation in a fixed cell for the elastic constants, 5 runs (12 atoms, 128 k-points): from 2.4 min (2 steps) to 9.2 min (4 steps) on 16 vCPUs, summing to 32 min.", "Together these used 8.7 vCPU-hours."]}}